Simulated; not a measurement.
{"formula": "Li3Ni2RuO6", "space_group": "C2/m", "property": "relaxed structure and formation energy", "method": {"name": "r²SCAN+U (U = 2.4 eV on Ni)", "program": "dft", "known_error": "On oxides and halides with a U in our tests, it missed measured formation enthalpies by 0.03 eV per atom and volumes by 1% on average. Its competing phases and elements may have used any of our builds. Put on one zero, their energies agreed within 0.13 meV per atom in nine of ten, but about one magnetic run in fifty ended in another state."}, "notes": ["A learned potential took the relaxation's first steps, and DFT finished it. No distortion of lower symmetry was looked for, except any that an order of spins or orbitals brings, so the crystal may be unstable against one.", "The hull is built from a list of measured and predicted phases of these elements, in the same method. Most of those were relaxed by a learned potential and then loosely by DFT, which in a few left the potential's cell as it was.", "The energies of the metals with a U, and of O₂, F₂ and Cl₂, each have a shift that is fitted to measured formation enthalpies.", "A label such as Li1 counts that element's sites, in the structure's order.", "The formation energy is relative to bcc Li, Ni's fitted energy, hcp Ru and O₂'s fitted energy.", "Our list of phases has no other structure of this formula, so none was compared.", "Its gap is called direct or indirect in the zone of the magnetic cell, which is twice as large as the crystal's primitive cell and folds its bands.", "The calculation leaves out spin–orbit coupling, which is strong on Ru, and can change or remove the moments, and with them the order and any gap.", "r²SCAN+U can choose the wrong magnetic order, or give one to a crystal that really has none."], "caution": "Some of these results are doubtful; see the notes after them.", "values": {"formation_energy_eV_per_atom": -1.667, "energy_above_hull_meV_per_atom": 0, "band_gap_eV": 1.0, "gap_is_direct": false, "least_direct_gap_eV": 1.2, "density_g_per_cm3": 5.14, "volume_Å3_per_atom": 9.03, "magnetic_order": "antiferromagnetic", "kind_of_order_is_decided_in_this_method": true, "net_moment_μB_per_formula_unit": 0.0, "dimensions_of_bonding": 3, "is_polar": false, "nearest_neighbours_Å": {"Ru–O": 1.96, "Ni–O": 2.06, "Li–O": 2.1}, "neighbours": {"Li1": "6 O (4 at 2.10 and 2 at 2.21 Å) [LiO₆ octahedron, angles 84 to 96°]", "Li2": "6 O (2 at 2.10, 2 at 2.12 and 2 at 2.18 Å) [LiO₆ octahedron, angles 84 to 93°]", "Ni": "6 O (2 at 2.06 and 4 at 2.07 Å) [NiO₆ octahedron, angles 83 to 94°]", "Ru": "6 O (2 at 1.96 and 4 at 1.97 Å) [RuO₆ octahedron]", "O1": "1 Ru at 1.96 Å, 2 Ni at 2.06 Å and 3 Li (2 at 2.12 and 1 at 2.21 Å)", "O2": "1 Ru at 1.97 Å, 2 Ni at 2.07 Å and 3 Li (2 at 2.10 and 1 at 2.18 Å)"}, "shortest_distances_of_other_pairs_Å": {"Li–Ni": 2.93, "Li–Ru": 2.93, "Li–Li": 2.94, "Ni–Ru": 2.95, "Ni–Ni": 2.96}, "lowest_mixture_of_other_formulas": [{"formula": "Li3RuO4", "space_group": "P2/c", "share_of_atoms": 0.667, "formation_energy_eV_per_atom": -1.882, "structure_is_from": "the Materials Project"}, {"formula": "NiO", "space_group": "Fm-3m", "share_of_atoms": 0.333, "formation_energy_eV_per_atom": -1.234, "structure_is_from": "the Materials Project"}], "energy_above_that_mixture_meV_per_atom": -1}, "structure": {"cell": {"a": 5.123, "b": 8.864, "c": 5.071, "beta": 109.84}, "sites": [["Li", "2a", 0, 0, 0], ["Li", "4g", 0, 0.3313, 0], ["Ni", "4h", 0, 0.1667, 0.5], ["Ru", "2d", 0, 0.5, 0.5], ["O", "4i", 0.2591, 0, 0.7288], ["O", "8j", 0.2366, 0.341, 0.733]], "relaxed_in": "r²SCAN+U (U = 2.4 eV on Ni)", "before_relaxation": {"source": "a calculated one from the Alexandria database", "space_group": "C2/m", "cell": {"a": 5.165, "b": 8.938, "c": 5.168, "beta": 109.62}, "sites": [["Li", "2a", 0, 0, 0], ["Li", "4g", 0, 0.3323, 0], ["Ni", "4h", 0, 0.1669, 0.5], ["Ru", "2d", 0, 0.5, 0.5], ["O", "4i", 0.26, 0, 0.7311], ["O", "8j", 0.2371, 0.3412, 0.7349]]}}, "notes_on_the_results": {"notes": ["Through its 6 O, each Li shares edges with 6 Li, 4 Ni and 2 Ru, and corners with 4 Ni and 2 Ru. Through its 6 O, Ni shares edges with 6 Li, 3 Ni and 3 Ru, and corners with 6 Li. Through its 6 O, Ru shares edges with 6 Li and 6 Ni, and corners with 6 Li.", "The relaxed crystal is itself among the listed phases, one from our own calculations.", "Occupations of the d shells' natural orbitals, out of 1 for each spin, with U = 2.4 eV on Ni: Ni, majority 1.00 × 2, 0.99 × 3 and minority 1.00 × 3, 0.16 × 2.", "The crystal has moments on Ru, which has no U, and in our tests on such compounds the gap in r²SCAN+U was typically a third of HSE06's."]}, "run_times": {"relaxation_and_ground_state": ["The learned potential PET-OMat, first guess at the structure, which DFT may not use (12 atoms): 8 s on 4 vCPUs (AMD EPYC).", "r²SCAN+U single point, 7 runs (12 atoms): from 10 s (100 k-points, spin-polarised) to 39 s (192 k-points, spin-polarised, light settings) on 4 vCPUs (Intel Xeon), summing to 2.1 min.", "r²SCAN+U single point, 14 runs (spin-polarised): from 8 s (24 atoms, 96 k-points, light settings) to 61 s (24 atoms, 225 k-points) on 16 vCPUs, summing to 3.8 min.", "r²SCAN+U relaxation, 3 runs (spin-polarised, 6 steps): from 8 s (24 atoms, 42 k-points) to 9 s (12 atoms, 192 k-points) on 16 vCPUs (AMD EPYC), summing to 26 s.", "r²SCAN+U single point with band energies, 2 runs (24 atoms, 225 k-points, spin-polarised): 22 s (bands at 50 k-points) and 65 s (bands at 79 k-points) on 16 vCPUs.", "Together these used 99 vCPU-minutes."]}}